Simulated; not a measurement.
{"formula": "Cs2Hg3I8", "space_group": "Cm", "property": "relaxed structure and formation energy", "method": {"name": "r²SCAN+rVV10", "program": "dft", "known_error": "On compounds with a large volume per atom in our tests, it missed measured formation enthalpies by 0.06 eV per atom and volumes by 1.7% on average. Its competing phases and elements may have used any of our builds. Put on one zero, their energies agreed within 0.13 meV per atom in nine of ten, but about one magnetic run in fifty ended in another state."}, "notes": ["A learned potential took the relaxation's first steps, and DFT finished it. No distortion of lower symmetry was looked for, except any that an order of spins or orbitals brings, so the crystal may be unstable against one.", "The values with spin–orbit coupling rest on a further run, with no atom moved. All the others leave it out.", "The hull is built from a list of measured and predicted phases of these elements, in the same method. Most of those were relaxed by a learned potential and then loosely by DFT, which in a few left the potential's cell as it was.", "A label such as Hg1 counts that element's sites, in the structure's order.", "The formation energy is relative to bcc Cs, solid Hg and solid I₂.", "Our list of phases has no other structure of this formula, so none was compared.", "The gap of a halide in r²SCAN+rVV10 is typically 25 to 35% too narrow, by our tests.", "With spin–orbit coupling a gap in r²SCAN+rVV10 is usually too narrow, so it needn't be nearer the real one than the gap without."], "values": {"formation_energy_eV_per_atom": -0.801, "energy_above_hull_meV_per_atom": 0, "cohesive_energy_eV_per_atom": 1.99, "band_gap_eV": 2.03, "gap_is_direct": true, "least_direct_gap_eV": 2.03, "density_g_per_cm3": 5.39, "volume_Å3_per_atom": 44.58, "magnetic_order": "none", "formation_energy_with_spin_orbit_eV_per_atom": -0.797, "band_gap_with_spin_orbit_eV": 1.77, "least_direct_gap_with_spin_orbit_eV": 1.77, "dimensions_of_bonding": 3, "is_polar": true, "nearest_neighbours_Å": {"Hg–I": 2.71, "Cs–I": 3.85}, "neighbours": {"Cs": "9 I at 3.85 to 4.63 Å and 3 Hg (1 at 4.62, 1 at 4.67 and 1 at 4.75 Å)", "Hg1": "4 I (1 at 2.71, 1 at 2.72 and 2 at 3.00 Å) [HgI₄, with angles of 87, 106, 109 and 131°]", "Hg2": "4 I at 2.73 to 2.89 Å [HgI₄ tetrahedron, angles 102 to 117°]", "I1 and I2": "1 Hg at 2.71 to 2.72 Å and 2 Cs at 3.85 to 3.87 Å", "I3": "1 Hg at 2.73 Å and 3 Cs (1 at 3.85, 1 at 3.91 and 1 at 3.95 Å)", "I4": "2 Hg at 2.88 and 2.89 Å (100° apart) and 2 Cs at 4.00 and 4.13 Å", "I5": "2 Hg at 2.79 and 3.00 Å (98° apart) and 2 Cs at 4.13 and 4.63 Å"}, "lowest_mixture_of_other_formulas": [{"formula": "CsHg2I5", "space_group": "P2_1/m", "share_of_atoms": 0.821, "formation_energy_eV_per_atom": -0.712, "structure_is_by_analogy": true}, {"formula": "Cs2HgI4", "space_group": "P2_1/m", "share_of_atoms": 0.179, "formation_energy_eV_per_atom": -1.199, "structure_is_from": "the Materials Project"}], "energy_above_that_mixture_meV_per_atom": -2}, "measured": ["Measured: density 5.14 g/cm³ (single crystal).", "Measured: volume 45.23 Å³/atom (294 K, diffraction)."], "structure": {"cell": {"a": 7.37, "b": 21.858, "c": 7.665, "beta": 110.16}, "sites": [["Cs", "4b", 0, 0.1309, 0], ["Hg", "2a", 0.2257, 0, 0.5516], ["Hg", "4b", 0.3784, 0.1942, 0.6405], ["I", "2a", 0.3204, 0, 0.9272], ["I", "2a", 0.8759, 0, 0.2753], ["I", "4b", 0.0101, 0.3067, 1.0202], ["I", "4b", 0.4606, 0.3086, 0.4961], ["I", "4b", 0.4777, 0.0943, 0.4646]], "relaxed_in": "r²SCAN+rVV10", "before_relaxation": {"source": "a calculated one from the Materials Project", "space_group": "Cm", "cell": {"a": 7.494, "b": 22.362, "c": 7.89, "beta": 109.2}, "sites": [["Cs", "4b", 0, 0.1328, 0], ["Hg", "2a", 0.2146, 0, 0.5385], ["Hg", "4b", 0.3611, 0.1924, 0.6295], ["I", "2a", 0.3013, 0, 0.9017], ["I", "2a", 0.8767, 0, 0.2675], ["I", "4b", 0.0023, 0.3075, 0.9974], ["I", "4b", 0.451, 0.306, 0.4931], ["I", "4b", 0.4538, 0.0957, 0.4472]]}}, "notes_on_the_results": {"notes": ["Through its 4 I, Hg1 shares corners with 2 Hg (Hg–I–Hg 98°). Through its 4 I, Hg2 shares corners with 3 Hg (Hg–I–Hg 98 to 100°). That count leaves out Cs.", "No moments survive from a start with parallel spins.", "The band gap is direct, at Γ."]}, "run_times": {"relaxation_and_ground_state": ["r²SCAN+rVV10 single point, 2 runs (13 atoms): 18 s (12 k-points) and 57 s (15 k-points, spin-polarised) on 4 vCPUs (Intel Xeon).", "r²SCAN+rVV10 relaxation, 2 runs (13 atoms): 26 s (15 k-points, 8 steps) and 36 s (75 k-points, 2 steps) on 16 vCPUs (Intel Xeon).", "r²SCAN+rVV10 single point with band energies (13 atoms, 20 k-points, bands at 53 k-points): 26 s on 16 vCPUs (Intel Xeon).", "r²SCAN+rVV10 single point with band energies (13 atoms, 20 k-points, bands at 5 k-points): 23 s on 4 vCPUs (Intel Xeon).", "r²SCAN+rVV10+SOC single point with band energies, 2 runs (13 atoms, 12 k-points): 38 s (bands at 9 k-points) and 39 s (with a search for the band edges over many further k-points) on 16 vCPUs.", "Together these used 51 vCPU-minutes."]}}